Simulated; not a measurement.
{"formula": "Bi6ZnO7(PO4)2", "space_group": "C2", "property": "refractive index and optical absorption", "method": {"name": "r²SCAN with spin–orbit coupling, by independent particles, with the shift that would give HSE06's gap without the coupling, and without excitons, local fields or phonons", "program": "dft", "known_error": "In our tests it missed 15 measured gaps of compounds of Tl, Pb or Bi by 0.4 eV on average, mostly too low, and eight refractive indices were 4% too high."}, "notes": ["Each transition is smeared by 0.1 eV, which limits how well an onset is placed.", "The remaining notes are on the crystal's structure and ground state.", "With spin–orbit coupling a gap in r²SCAN is usually too narrow, so it needn't be nearer the real one than the gap without."], "caution": "The crystal's structure or ground state is in some doubt; see the notes after the results.", "values": {"refractive_index_at_long_wavelengths": 2.16, "electronic_permittivity": 4.66, "refractive_index_at_589_nm": 2.23, "refractive_index_at_589_nm_by_polarisation": {"at 7° from a": 2.19, "along b": 2.25, "nearly perpendicular to the ab plane": 2.26}, "birefringence_at_long_wavelengths": 0.062, "birefringence_at_589_nm": 0.07, "abbe_number": 21, "onset_of_direct_absorption_at_1_per_μm_eV": 3.92, "onset_above_band_gap_eV": 0.26, "onset_of_direct_absorption_at_10_per_μm_eV": 4.45, "direct_absorption_at_589_nm_per_μm": 0, "efficiency_of_an_ideal_solar_cell_0.5_μm_thick_by_direct_absorption_percent": 0.3}, "structure": {"cell": {"a": 15.232, "b": 5.456, "c": 17.123, "beta": 104.6}, "sites": [["Bi", "4c", 0.0219, 0, 0.4039], ["Bi", "4c", 0.0278, 0.543, 0.7444], ["Bi", "4c", 0.0709, 1.0072, 0.924], ["Bi", "4c", 0.0958, 0.5032, 0.0881], ["Bi", "4c", 0.1429, 0.0201, 0.244], ["Bi", "4c", 0.2083, 0.4855, 0.3904], ["Zn", "4c", 0.1893, 0.9761, 0.77], ["P", "4c", 0.1389, 0.4371, 0.5754], ["P", "4c", 0.2163, 0.4667, 0.8979], ["O", "2a", 0, 0.26, 0], ["O", "2a", 0, 0.7502, 0], ["O", "4c", 0.0229, 0.7373, 0.1612], ["O", "4c", 0.0327, 0.2333, 0.1595], ["O", "4c", 0.0516, 0.3837, 0.6044], ["O", "4c", 0.0688, 0.911, 0.7099], ["O", "4c", 0.0924, 0.7201, 0.3375], ["O", "4c", 0.0944, 0.2102, 0.3365], ["O", "4c", 0.1409, 0.2719, 0.5026], ["O", "4c", 0.1438, 0.7087, 0.5553], ["O", "4c", 0.1754, 0.6945, 0.8462], ["O", "4c", 0.176, 0.4502, 0.9706], ["O", "4c", 0.1808, 0.2386, 0.8438], ["O", "4c", 0.1795, -0.0239, 0.0835], ["O", "4c", 0.2063, 0.4034, 0.2646], ["O", "4c", 0.2222, 0.3598, 0.6449]], "relaxed_in": "r²SCAN", "starting_structure": "a calculated one from the Materials Project"}, "ground_state": {"method": "r²SCAN", "program": "dft", "energy_above_hull_meV_per_atom": 0, "magnetic_order": "none"}, "notes_on_the_results": {"notes": ["Every transition is moved up by 0.79 eV, which without the coupling would make the least direct gap 4.06 eV, as in HSE06. The coupling narrows r²SCAN's least direct gap by 0.38 eV, to 2.90 eV, which the shift makes 3.68 eV. It narrows r²SCAN's band gap by 0.40 eV, and the same change turns the 4.06 eV in HSE06 into 3.66 eV.", "Some polarisation reaches 1 per μm at 3.75 eV, and at 4.12 eV all of them do, a spread of 0.37 eV. The first polarisation lies at 26° from a and the last along b, 90° apart.", "Up to 11 eV, the mean ε₂, smoothed, has peaks of 5.9 at 5.6 eV and 5.5 at 8.5 eV.", "Without the coupling, by the same functional and shift, absorption would reach 1 per μm at 4.35 eV, which is 0.29 eV above its band gap of 4.06 eV; the spread between polarisations would be 0.52 eV; the index at 589 nm would be 2.17; the Abbe number would be 26.9; a film's efficiency would be 0.0%.", "The remaining notes are on the crystal's structure and ground state.", "The ground state's band edges weren't searched for again with spin–orbit coupling, so its gap with that may be too wide.", "Without spin–orbit coupling, a wide gap in r²SCAN of an oxide of Bi is typically within about 10% of the measured edge of absorption."]}, "run_times": {"this_property": ["r²SCAN single point, 2 runs (48 atoms): 20 s (25 k-points) and 49 s (80 k-points) on 16 vCPUs (AMD EPYC).", "HSE06 single point with band energies (48 atoms, 12 k-points, bands at 6 k-points): 2.2 min on 32 vCPUs (AMD EPYC).", "r²SCAN+SOC single point with band energies (48 atoms, 25 k-points, with a search for the band edges over many further k-points): 1.7 min on 16 vCPUs (AMD EPYC).", "r²SCAN+SOC single point with independent-particle optics (48 atoms, 25 k-points, 200-point k-mesh for the optics, 292 empty bands): 2.2 h on 32 vCPUs (AMD EPYC).", "r²SCAN single point with independent-particle optics, 2 runs (48 atoms, 146 empty bands): 12 min (25 k-points, 200-point k-mesh for the optics) and 26 min (30 k-points) on 16 vCPUs (AMD EPYC).", "Together these used 81 vCPU-hours."]}}